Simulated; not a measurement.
{"formula": "BaAs2", "space_group": "Pc", "property": "Seebeck coefficient against doping and temperature", "of": {"carriers": "electrons"}, "method": {"name": "Boltzmann equation at a constant relaxation time, on HSE06's bands with spin–orbit coupling, as our own script fitted them to its levels and r²SCAN's", "program": "The DFT code and BoltzTraP2 26.3.1", "known_error": "In our tests on 16 doped crystals with gaps under 1 eV in r²SCAN, it missed 66 measured coefficients by 20 μV/K in the median, and nine in ten by under 70. Our checks add no k-points between the lines that a note describes, so a value can occasionally be off by several times what they show, above all where many bands cross near an edge, as in a supercell."}, "notes": ["Each mass is that of one parabolic band with as many electrons and the same conductivity or Seebeck coefficient. Those are of the electrons alone, and count the undoped crystal's own among them.", "The values without an axis are for grains of all orientations side by side. In so low a symmetry the axes are the conductivity's principal ones, which are found anew at each doping and temperature.", "While one sign of carrier conducts, the coefficient depends on how the relaxation time changes with energy, and not on its length. The second set of values has scattering in proportion to the density of states, which in doped crystals missed measurements by more, nearly always falling short, and sometimes had the wrong sign.", "Doping only moves the Fermi level in the static crystal's bands, which is crude at 10²¹ per cm³. Phonon drag and polarons are left out, and whether the crystal can be so doped or so heated isn't calculated."], "caution": "Some of these results are doubtful; see the notes after them.", "structure": {"cell": {"a": 6.58, "b": 12.606, "c": 8.099, "beta": 127.96}, "sites": [["Ba", "2a", 0, 0.0771, 0], ["Ba", "2a", 0.2791, 0.2741, 0.5697], ["Ba", "2a", 0.5516, 0.4163, 0.2027], ["As", "2a", 0.1051, 0.4885, 0.2394], ["As", "2a", 0.4305, 0.0777, 0.9055], ["As", "2a", 0.5727, 0.1083, 0.4622], ["As", "2a", 0.7189, 0.155, 0.2526], ["As", "2a", 0.8529, 0.3439, 1.0026], ["As", "2a", 0.898, 0.3467, 0.7138]], "relaxed_in": "r²SCAN+rVV10", "starting_structure": "a measured one from the Crystallography Open Database"}, "values": {"net_doping_per_cm3": [1e+18, 1e+19, 1e+20, 1e+21], "seebeck_coefficient_microvolt_per_K": {"300 K": [-451, -257, -93, -54], "600 K": [-545, -351, -171, -87], "900 K": [-319, -409, -237, -107]}, "seebeck_coefficient_with_scattering_by_density_of_states_microvolt_per_K": {"300 K": [-403, -210, -48, -14], "600 K": [-482, -286, -102, -20], "900 K": [-436, -336, -151, -32]}, "seebeck_coefficient_by_axis_microvolt_per_K": {"best conducting": {"300 K": [-456, -262, -99, -57], "600 K": [-555, -362, -183, -88], "900 K": [-326, -421, -249, -108]}, "second": {"300 K": [-435, -240, -65, -33], "600 K": [-505, -369, -186, -65], "900 K": [-341, -415, -238, -86]}, "third": {"300 K": [-464, -270, -109, -93], "600 K": [-563, -310, -123, -126], "900 K": [-275, -367, -200, -140]}}, "conductivity_over_relaxation_time_1e18_per_ohm_m_s": {"300 K": [0.039, 0.39, 3.5, 21], "600 K": [0.033, 0.33, 3.0, 21], "900 K": [0.072, 0.29, 2.6, 20]}, "conductivity_over_relaxation_time_by_axis_1e18_per_ohm_m_s": {"best conducting": {"300 K": [0.056, 0.55, 5.2, 40], "600 K": [0.05, 0.5, 4.7, 39], "900 K": [0.12, 0.46, 4.3, 36]}, "second": {"300 K": [0.036, 0.35, 2.6, 17], "600 K": [0.025, 0.24, 2.4, 16], "900 K": [0.056, 0.23, 2.1, 15]}, "third": {"300 K": [0.025, 0.25, 2.5, 6.9], "600 K": [0.025, 0.24, 1.9, 8.0], "900 K": [0.045, 0.17, 1.4, 8.6]}}, "undoped_seebeck_coefficient_microvolt_per_K": {"600 K": -290, "900 K": -197}, "undoped_seebeck_coefficient_with_scattering_by_density_of_states_microvolt_per_K": {"600 K": -659, "900 K": -432}, "undoped_seebeck_coefficient_by_axis_microvolt_per_K": {"best conducting": {"600 K": -275, "900 K": -200}, "second": {"600 K": -248, "900 K": -227}, "third": {"600 K": -367, "900 K": -155}}, "undoped_conductivity_over_relaxation_time_1e18_per_ohm_m_s": {"600 K": 0.0026, "900 K": 0.061}, "undoped_conductivity_over_relaxation_time_by_axis_1e18_per_ohm_m_s": {"best conducting": {"600 K": 0.004, "900 K": 0.098}, "second": {"600 K": 0.002, "900 K": 0.046}, "third": {"600 K": 0.0018, "900 K": 0.038}}, "undoped_carriers_of_each_sign_per_cm3": {"600 K": 5.5e+16, "900 K": 1.5e+18}, "fermi_level_above_the_conduction_band_bottom_eV": {"300 K": [-0.07, -0.01, 0.09, 0.33], "600 K": [-0.2, -0.08, 0.06, 0.32], "900 K": [-0.31, -0.18, 0.01, 0.29]}, "conductivity_mass_in_electron_masses": {"300 K": [0.72, 0.73, 0.81, 1.3], "600 K": [0.85, 0.86, 0.94, 1.3], "900 K": [1.0, 1.0, 1.1, 1.4]}, "seebeck_mass_in_electron_masses": {"300 K": [0.72, 0.72, 0.71, 1.8], "600 K": [0.76, 0.76, 0.8, 1.5], "900 K": [0.89, 0.89, 0.94, 1.3]}, "highest_power_factor_over_relaxation_time_1e10_W_per_m_K2_s": {"300 K": 6.3, "600 K": 16, "900 K": 23}, "doping_at_that_power_factor_per_cm3": {"300 K": 1e+21, "600 K": 1e+21, "900 K": 8e+20}, "seebeck_coefficient_at_that_power_factor_microvolt_per_K": {"300 K": -54, "600 K": -87, "900 K": -117}, "with_a_coefficient_of_at_least_100_microvolt_per_K": {"highest_power_factor_over_relaxation_time_1e10_W_per_m_K2_s": {"300 K": 3.4, "600 K": 12}, "doping_at_that_power_factor_per_cm3": {"300 K": 4e+19, "600 K": 5e+20}, "seebeck_coefficient_at_that_power_factor_microvolt_per_K": {"300 K": -145, "600 K": -101}}, "gap_of_these_bands_eV": 0.82}, "ground_state": {"method": "r²SCAN+rVV10", "program": "dft", "energy_above_hull_meV_per_atom": 0, "magnetic_order": "none"}, "notes_on_the_results": {"notes": ["The bands are r²SCAN's, corrected by a fit to HSE06's own levels at 36 k-points. Near the edges the fit misses a point that is left out of it by about 4 meV, on average.", "The bands have a gap of 0.82 eV, against a gap of 0.53 eV in r²SCAN with spin–orbit coupling. HSE06 was made self-consistent on a thin k-mesh, which can widen a narrow gap by about 0.05 eV.", "The sums count the calculated bands' states within 1.2 eV of the band edges, with BoltzTraP2's limit on the Fermi function's argument (fd._FD_XMAX) set to 60. For the second set, our script finds the mean squared velocity at each energy in bins of 0.005 meV, on up to eight randomly shifted k-meshes.", "BoltzTraP2 interpolated the bands from 1,008 k-points that symmetry leaves distinct, and misses further points near the edges by about 1 meV. The crystal's lattice planes lie up to 12.6 Å apart, so each k-point near a band edge was put on a line of 16 across the zone, at right angles to those planes. As a check, the sums were repeated with lines of half as many, and with a Fourier series that is smoother from one line to the next, each time with other random shifts. That changes the given tables of Seebeck coefficients and conductivities by 2% or less, with a coefficient's size taken as at least 86 μV/K and at most 500.", "The undoped crystal's own electrons and holes change the coefficient by 10 μV/K or more up to 10¹⁹ per cm³ at 900 K, and the second set's often at heavier doping and lower temperature too. Those values hang on the gap, and on giving electrons and holes the same relaxation time.", "The undoped values hang on the gap, and the coefficient above all on the assumption that electrons and holes have the same relaxation time. At 600 K they hold only for a perfect crystal, since a real one's defects can outnumber so few carriers. At 300 K so few carriers cross the gap that they aren't given.", "The highest power factor is sought among the dopings of 10¹⁷ to 10²¹ per cm³ that give the coefficient the carriers' own sign, and leave the Fermi level within 0.5 eV of the gap. At 300 and 600 K it is still rising at one of those limits. At 300 and 600 K its coefficient is under 100 μV/K in size, so the carriers' own conduction of heat would leave a poor thermoelectric.", "The remaining notes are on the crystal's structure and ground state.", "At its size, the gap in r²SCAN+rVV10 is typically 20 to 40% too narrow, by our tests, and can be under half the real one."]}, "run_times": {"this_property": ["r²SCAN single point (18 atoms, 18 k-points): 29 s on 4 vCPUs (AMD EPYC).", "r²SCAN single point (18 atoms, 80 k-points): 26 s on 16 vCPUs (AMD EPYC).", "r²SCAN single point with band energies, 2 runs (18 atoms, 48 k-points): 47 s (bands at 21 k-points) and 56 s (bands at 108 k-points) on 16 vCPUs (AMD EPYC).", "r²SCAN+SOC single point with band energies, 8 runs (18 atoms, 40 k-points): from 45 s (bands at 6 k-points) to 2.2 min (bands at 53 k-points) on 16 vCPUs (AMD EPYC), summing to 14 min.", "Gaussian-process model of a hybrid's correction to the bands, 3 runs: 2 to 3 s each on 4 vCPUs (AMD EPYC), summing to 7 s.", "HSE06+SOC single point with band energies, 5 runs (18 atoms, 8 k-points, bands at 6 k-points, light settings): 3.2 to 3.5 min each on 32 vCPUs (AMD EPYC), summing to 17 min.", "r²SCAN+SOC single point with band energies, 12 runs (18 atoms, 40 k-points): from 3.1 min (bands at 63 k-points) to 12 min (bands at 64 k-points) on 16 vCPUs (Intel Xeon), summing to 69 min.", "BoltzTraP2, band interpolation and Boltzmann transport, 3 runs (18 atoms, 24 bands): from 19 s (536 irreducible k-points) to 32 s (1,008 irreducible k-points) on 4 vCPUs (AMD EPYC), summing to 74 s.", "Together these used 32 vCPU-hours."]}}